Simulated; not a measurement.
{"formula": "C5H6Cl2GaN", "space_group": "P-1", "property": "band gap", "method": {"name": "HSE06, without phonons or spin–orbit coupling, but for the values that name the coupling", "program": "dft", "known_error": "In our tests on crystals of molecules or rare-gas atoms, HSE06's gap was 2 to 4.6 eV narrower than our G₀W₀'s and 3.8 narrower than one measured band gap, though 0.3 above one edge of absorption."}, "notes": ["Coordinates of k are in the reciprocal axes of the conventional cell."], "values": {"band_gap_eV": 4.93, "gap_type": "indirect", "valence_top_at": "zone-boundary point k = (0, 0.5, 0)", "conduction_bottom_at": "zone-boundary point k = (0.5, 0, 0)", "least_direct_gap_eV": 4.98, "least_direct_gap_at": "zone-boundary point k = (0.5, 0, 0.5)", "band_gap_with_spin_orbit_eV": 4.92}, "structure": {"cell": {"a": 7.838, "b": 8.338, "c": 13.218, "alpha": 87.52, "beta": 74.85, "gamma": 65.47}, "sites": [["N", "2i", 0.1294, 0.081, 0.1313], ["N", "2i", 0.2349, 0.5396, 0.6608], ["H", "2i", -0.0047, 0.6804, 0.6042], ["H", "2i", 0.0369, 0.9361, 0.246], ["H", "2i", 0.1311, 0.6258, 1.0127], ["H", "2i", 0.1393, 0.8742, 0.5042], ["H", "2i", 0.2021, 0.2354, 0.0164], ["H", "2i", 0.2096, 0.2765, 0.8134], ["H", "2i", 0.3022, 0.9348, 0.7714], ["H", "2i", 0.3881, 0.7091, 0.9031], ["H", "2i", 0.3543, 0.4031, 0.3827], ["H", "2i", 0.4705, 0.8339, 0.5113], ["H", "2i", 0.4836, 0.4116, 0.7117], ["H", "2i", 0.475, 0.9436, 0.9123], ["Ga", "2i", 0.1138, 0.3803, 0.7296], ["Ga", "2i", 0.3971, 0.9684, 0.1496], ["C", "2i", 0.0074, 0.9669, 0.8102], ["C", "2i", 0.0857, 0.2011, 0.0601], ["C", "2i", 0.099, 0.722, 0.9547], ["C", "2i", 0.1389, 0.6668, 0.6043], ["C", "2i", 0.195, 0.8945, 0.8206], ["C", "2i", 0.2195, 0.7746, 0.5498], ["C", "2i", 0.2419, 0.7695, 0.8936], ["C", "2i", 0.4041, 0.7509, 0.5534], ["C", "2i", 0.4136, 0.5155, 0.6646], ["C", "2i", 0.5024, 0.6193, 0.6116], ["Cl", "2i", 0.1343, 0.226, 0.5923], ["Cl", "2i", 0.195, 0.4388, 0.2108], ["Cl", "2i", 0.35, 0.9801, 0.3212], ["Cl", "2i", 0.4817, 0.6928, 0.0962]], "relaxed_in": "r²SCAN+rVV10", "starting_structure": "a measured one from the Crystallography Open Database"}, "ground_state": {"method": "r²SCAN+rVV10", "program": "dft", "energy_above_hull_meV_per_atom": 180, "band_gap_eV": 4.05, "magnetic_order": "none"}, "notes_on_the_results": {"notes": ["The gap with spin–orbit coupling is HSE06's, less the 0.01 eV that the coupling takes from the gap in r²SCAN on this structure.", "The remaining notes are on the crystal's structure and ground state.", "Its volume ends 5% smaller than in the measured structure from which it began. The calculation leaves out thermal and zero-point expansion."]}, "run_times": {"this_property": ["HSE06 single point with band energies (60 atoms, 12 k-points, bands at 8 k-points): 36 s on 32 vCPUs (AMD EPYC).", "r²SCAN single point, 2 runs (60 atoms): 12 s (18 k-points) and 32 s (75 k-points) on 16 vCPUs (AMD EPYC).", "r²SCAN single point with band energies, 3 runs (60 atoms, 18 k-points): from 15 s (bands at 15 k-points) to 28 s (bands at 70 k-points) on 16 vCPUs (AMD EPYC), summing to 70 s.", "r²SCAN+SOC single point with band energies (60 atoms, 18 k-points, with a search for the band edges over many further k-points): 35 s on 16 vCPUs (AMD EPYC).", "Together these used 59 vCPU-minutes.", "Of these, the runs added for a study of the band edges with spin–orbit coupling (methods run: r²SCAN, r²SCAN+SOC) used 40 vCPU-minutes.", "A calculation may also rest on runs that weren't added for it."]}}